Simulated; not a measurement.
{"title": "Dissociative adsorption, on bare GaN(10-10): N₂H₄ dissociates at a bond to H", "sort": "dissociative adsorption", "process": "Steps of this sort occur in chemical vapour and atomic layer deposition. These molecules and this surface are one of many combinations that were calculated for comparison, and need not be a working process.", "equation": "N₂H₄ → NHNH₂* + H*", "notation": "A star marks what is bound to the surface.", "surface": "bare GaN(10-10)", "molecules": ["N₂H₄, hydrazine"], "series": [{"series": "on several surfaces: N₂H₄ dissociates at a bond to H", "what_changes": "the surface", "here": "bare GaN(10-10)"}, {"series": "on bare GaN(10-10): HY dissociates at a bond to H", "what_changes": "the molecule HY", "here": "N₂H₄"}], "method": {"slab": "The slab was cut from the bulk crystal, with 4 bilayers and a bare, relaxed back. The lowest 2 are held. The cell has r²SCAN+rVV10's own lattice constants. For this record DFT relaxed all but the 48 held atoms of the slab's 96 (Ga₄₈N₄₈), in a periodic cell of 10.85 by 10.35 Å at 118° (0.99 nm²) that is 25 Å high.", "dft": "Plane-wave PAW DFT in our DFT code, with a cutoff of 510 eV (around which the plane waves fade out), the Γ point alone, Gaussian smearing of 0.01 eV and a dipole correction. Each gas is one molecule in a box, at the same cutoff. Structures were converged on r²SCAN+rVV10's own forces, to 0.03 eV/Å unless a doubt says otherwise, by our optimiser, in which a learned potential only chooses the next point. Each energy is then a single point with a search for lower electronic states, magnetic ones included. The values in HSE06-D3(BJ), rev-vdW-DF2, RPBE and ωB97M-V are such single points on r²SCAN+rVV10's structures, and not those methods' own minima or saddles. RPBE has no dispersion term, so can put a state that dispersion binds, as it does a large adsorbed molecule, far too high.", "search": "Paths were searched with the potential PET-MAD (PET-MAD-S 1.6, learned from r²SCAN without spin), with D3(BJ) added. From 4 choices of reacting atoms it relaxed 193 poses with the bonds half made, tried to climb from 30 of them to saddles, and drove the bonds from 20 other starts, and found 49 paths, repeats included. The choices were of these sorts: with the molecule's H brought to an N atom bonded to three Ga, and its N to a Ga atom bonded to three N, across the bond between those; with the molecule's H brought to an N atom bonded to three Ga, and its N to a Ga atom bonded to three N; with the molecule's H brought to an N atom bonded to four Ga, and its N to a Ga atom bonded to three N, across the bond between those. A second learned potential made 147 further searches for saddles and relaxed 200 poses of the adsorbed gas. 3 of the lowest paths were then tried in DFT. The record gives one that runs downhill from the gas if there is one, and otherwise the lowest, preferring those without side reactions. Each saddle has a negative curvature in DFT, and was followed down on both sides. A lower path, or another reaction altogether, may exist. Any barrier between the gas and the path's start wasn't searched for in DFT.", "zero_point_terms": "They are harmonic, from the vibrations of 14 atoms at and around the reacting bonds, with all the others held. Each is for r²SCAN+rVV10's own states, and needn't suit a method whose value is between others.", "warnings": "The optimiser's points go through the program's interface for dynamics, which can warn of a trajectory's energy whenever the search jumps to an unrelated structure. A real change of electronic state at a given structure shows against its single point, and is then listed as a doubt."}, "known_errors": ["This sort of step missed our check against measurements. Against 2 measured activation energies of water's and methanol's sticking on Si(001), with zero-point terms added, r²SCAN+rVV10 was off by 0.45 eV on average (123% of their mean size), and too low in each. On the same structures the error was 0.27 eV (74%) in HSE06-D3(BJ), 0.33 eV (92%) in rev-vdW-DF2, 0.15 eV (40%) in RPBE. An apparent activation energy of sticking is only a rough measure of the saddle's energy from the gas. No precursor was checked.", "In 97 random steps of this kind, searched with one potential, a second search with twice the tries found a path more than 0.1 eV lower, or one with no barrier, in 16, where barriers averaged 0.9 eV. Three slower ones hadn't ended, and neither search can find a mechanism that wasn't among its routes.", "On our structures, mostly of non-metals, VASP's single points repeated 133 of r²SCAN+rVV10's barriers to 0.008 eV on average (1% of their mean size), and 159 reaction energies to 0.012 eV (1%). A finer k-mesh moved such values by under 0.01 eV on average (under 1%), and by 0.17 eV at most.", "Energies are electronic ones, extrapolated to no smearing, with no zero-point, thermal or entropy terms and no spin–orbit coupling. They hold for this slab and coverage, and the slab's size wasn't varied for this case."], "reacting_bonds": {"site_and_mechanism": "with the molecule's H brought to an N atom bonded to three Ga, and its N to a Ga atom bonded to three N", "bonds_to_form": ["H99–N93", "N97–Ga88"], "bonds_to_break": ["H99–N97"]}, "outcome": "One saddle was found on the path.", "values": [{"quantity": "barrier", "definition": "The energy of the saddle less that of the path's start.", "eV": {"r²SCAN+rVV10": 0.14, "HSE06-D3(BJ)": 0.16, "rev-vdW-DF2": 0.12, "RPBE": 0.13, "ωB97M-V": 0.22}, "agreement": "The slab's 4 methods with dispersion span 0.10 eV, or 71% of r²SCAN+rVV10's value.", "zero_point_term_to_add_eV": {"r²SCAN+rVV10": -0.13}}, {"quantity": "saddle's energy from the gas", "definition": "The energy of the saddle less that of the reactants apart. It's negative where the saddle lies below the gas's level.", "eV": {"r²SCAN+rVV10": -2.01, "HSE06-D3(BJ)": -1.91, "rev-vdW-DF2": -1.86, "RPBE": -1.06, "ωB97M-V": -1.84}, "agreement": "The slab's 4 methods with dispersion agree on the sign, and span 0.17 eV, or 8% of r²SCAN+rVV10's value. RPBE, without dispersion, has the same sign as r²SCAN+rVV10.", "zero_point_term_to_add_eV": {"r²SCAN+rVV10": -0.05}}, {"quantity": "reverse barrier", "definition": "The energy of the saddle less that of the path's end.", "eV": {"r²SCAN+rVV10": 0.61, "HSE06-D3(BJ)": 0.66, "rev-vdW-DF2": 0.52, "RPBE": 0.59, "ωB97M-V": 0.79}, "agreement": "The slab's 4 methods with dispersion span 0.27 eV, or 44% of r²SCAN+rVV10's value.", "zero_point_term_to_add_eV": {"r²SCAN+rVV10": -0.11}}, {"quantity": "adsorption energy", "definition": "The energy of the path's start less that of the reactants apart. It's negative where the gas binds, before it reacts. Only places near the reacting sites were searched.", "eV": {"r²SCAN+rVV10": -2.14, "HSE06-D3(BJ)": -2.07, "rev-vdW-DF2": -1.97, "RPBE": -1.19, "ωB97M-V": -2.07}, "agreement": "The slab's 4 methods with dispersion agree on the sign, and span 0.17 eV, or 8% of r²SCAN+rVV10's value. RPBE, without dispersion, has the same sign as r²SCAN+rVV10.", "zero_point_term_to_add_eV": {"r²SCAN+rVV10": 0.08}}, {"quantity": "reaction energy", "definition": "The energy of the path's end less that of the reactants apart. It's negative where the step releases energy. The product is the minimum in which this path ends, and may not be the lowest.", "eV": {"r²SCAN+rVV10": -2.62, "HSE06-D3(BJ)": -2.57, "rev-vdW-DF2": -2.38, "RPBE": -1.66, "ωB97M-V": -2.63}, "agreement": "The slab's 4 methods with dispersion agree on the sign, and span 0.25 eV, or 10% of r²SCAN+rVV10's value. RPBE, without dispersion, has the same sign as r²SCAN+rVV10.", "zero_point_term_to_add_eV": {"r²SCAN+rVV10": 0.07}}, {"quantity": "reaction energy to the lowest product found", "definition": "The same equation's energy, to the lowest product of a separate search over sites and conformers, which a learned potential proposed and DFT relaxed. No path to that product was calculated. This case's series take this value. Its route or site, before it relaxed: with the molecule's H brought to an N atom bonded to three Ga, and its N to a Ga atom bonded to three N, across the bond between those. In it Ga87 is bonded to N83, N97, N81 and N93; N93 is bonded to H99, Ga76, Ga78 and Ga87; N97 is bonded to H100, N98 and Ga87; H99 is bonded to N93.", "eV": {"r²SCAN+rVV10": -3.12, "HSE06-D3(BJ)": -3.09, "rev-vdW-DF2": -2.84, "RPBE": -2.13, "ωB97M-V": -3.14}, "agreement": "The slab's 4 methods with dispersion agree on the sign, and span 0.30 eV, or 10% of r²SCAN+rVV10's value. RPBE, without dispersion, has the same sign as r²SCAN+rVV10."}], "rate_constants": {"about": "log₁₀ of rates in s⁻¹ over one saddle at one site, by harmonic transition-state theory. Each takes its method's energies, and r²SCAN+rVV10's quantum vibrations of the atoms that the zero-point terms cover, with those under 50 cm⁻¹ raised to that. The spread is that of the methods with dispersion. It isn't the whole error, since tunnelling, other paths, anharmonic motion and the other atoms' entropy are left out. None is given where a barrier is too low for the theory, or from a molecule that the method binds by under 3kT. They haven't been checked against measurements, and aren't rates of growth or etching.", "tables": [{"of": "From the path's start over the saddle. The molecule can desorb instead, so this doesn't rank gases by how readily they react.", "rates": [{"celsius": 100, "log10_per_second": {"r²SCAN+rVV10": null, "HSE06-D3(BJ)": null, "rev-vdW-DF2": null, "RPBE": null, "ωB97M-V": 11.2}}, {"celsius": 200, "log10_per_second": {"r²SCAN+rVV10": null, "HSE06-D3(BJ)": null, "rev-vdW-DF2": null, "RPBE": null, "ωB97M-V": 11.6}}, {"celsius": 300, "log10_per_second": {"r²SCAN+rVV10": null, "HSE06-D3(BJ)": null, "rev-vdW-DF2": null, "RPBE": null, "ωB97M-V": 11.8}}, {"celsius": 400, "log10_per_second": {"r²SCAN+rVV10": null, "HSE06-D3(BJ)": null, "rev-vdW-DF2": null, "RPBE": null, "ωB97M-V": 12.0}}]}, {"of": "Backwards from the path's end over the saddle.", "rates": [{"celsius": 100, "log10_per_second": {"r²SCAN+rVV10": 5.7, "HSE06-D3(BJ)": 5.0, "rev-vdW-DF2": 6.9, "RPBE": 6.0, "ωB97M-V": 3.3}, "spread_in_decades": 3.6}, {"celsius": 200, "log10_per_second": {"r²SCAN+rVV10": 7.2, "HSE06-D3(BJ)": 6.6, "rev-vdW-DF2": 8.1, "RPBE": 7.4, "ωB97M-V": 5.3}, "spread_in_decades": 2.8}, {"celsius": 300, "log10_per_second": {"r²SCAN+rVV10": 8.1, "HSE06-D3(BJ)": 7.7, "rev-vdW-DF2": 8.9, "RPBE": 8.3, "ωB97M-V": 6.6}, "spread_in_decades": 2.3}, {"celsius": 400, "log10_per_second": {"r²SCAN+rVV10": 8.8, "HSE06-D3(BJ)": 8.4, "rev-vdW-DF2": 9.4, "RPBE": 8.9, "ωB97M-V": 7.5}, "spread_in_decades": 1.9}]}]}, "states": {"about": "All of these are r²SCAN+rVV10's, unless a key names another method. An atom's number is its place in the cell, and a bonded neighbour is any atom within about 1.3 times the sum of the covalent radii, which at a saddle can be a mere contact. Energies count from the surface before the step, with any arriving gas far away. An imaginary wavenumber is from DFT's curvature along a direction that the optimiser's model gave, so its size is a lower limit. Stiff vibrations are the harmonic ones above 1300 cm⁻¹, of the atoms around the reacting bonds alone. A slab's gap and edges are those of the whole thin slab at its k-points, surface states and underside included, so they aren't the material's own. Where a molecule has no bound empty level, its LUMO is a state of its box. The dipole is the whole cell's, and is positive where its positive end is on top.", "in_order": [{"state": "the surface before the step", "is": "a minimum", "bonded_neighbours_Å": {"Ga88": "N94 1.81, N84 1.90, N82 1.90", "N93": "Ga87 1.81, Ga78 1.88, Ga76 1.88"}, "bader_charges_e": {"Ga88": 1.56, "N93": -1.59}, "gap_eV": {"r²SCAN+rVV10": 1.96, "HSE06-D3(BJ)": 2.84}, "band_edges_from_the_vacuum_eV": {"r²SCAN+rVV10": {"highest_filled": -5.85, "lowest_empty": -3.89}, "HSE06-D3(BJ)": {"highest_filled": -6.27, "lowest_empty": -3.43}}, "dipole_e_Å": 0.0}, {"state": "the arriving gas", "is": "a molecule of N₂H₄", "lengths_Å": {"H99–N97": 1.02}, "stiff_vibrations_per_cm": [1305, 1338, 1673, 1686, 3441, 3453, 3547, 3556], "bonded_neighbours_Å": {"N97": "H100 1.01, H99 1.02, N98 1.43", "H99": "N97 1.02"}, "bader_charges_e": {"N97": -0.69, "H99": 0.33}, "homo_lumo_gap_eV": {"r²SCAN+rVV10": 5.77, "HSE06-D3(BJ)": 6.32}}, {"state": "the path's start", "is": "a minimum", "energy_eV": -2.14, "lengths_Å": {"H99–N93": 1.92, "N97–Ga88": 2.18, "H99–N97": 1.05}, "stiff_vibrations_per_cm": [1302, 1444, 1639, 1653, 2813, 2872, 3506, 3526], "bonded_neighbours_Å": {"Ga88": "N94 1.84, N84 1.92, N82 1.94, N97 2.18", "N93": "Ga87 1.83, Ga76 1.92, Ga78 1.93", "N97": "H100 1.01, H99 1.05, N98 1.47, Ga88 2.18", "H99": "N97 1.05"}, "bader_charges_e": {"Ga88": 1.63, "N93": -1.61, "N97": -0.81, "H99": 0.48, "sum over the atoms from the gas": 0.12}, "gap_eV": {"r²SCAN+rVV10": 1.98, "HSE06-D3(BJ)": 2.85}, "dipole_e_Å": 0.76, "other_bonds_since_the_reactants": "Ga90–N98 formed"}, {"state": "the saddle", "is": "a saddle", "energy_eV": -2.01, "lengths_Å": {"H99–N93": 1.37, "N97–Ga88": 2.06, "H99–N97": 1.28}, "angles_deg": {"N97–H99–N93": 160, "H99–N97–Ga88": 97}, "imaginary_wavenumber_per_cm": 1138, "stiff_vibrations_per_cm": [1386, 1498, 1592, 1618, 3151, 3489, 3521], "bonded_neighbours_Å": {"Ga88": "N94 1.85, N84 1.95, N82 1.95, N97 2.06", "N93": "Ga87 1.85, Ga76 1.95, Ga78 1.96", "N97": "H100 1.02, H99 1.28, N98 1.48, Ga88 2.06", "H99": "N97 1.28"}, "bader_charges_e": {"Ga88": 1.65, "N93": -1.59, "N97": -0.84, "H99": 0.5, "sum over the atoms from the gas": 0.06}, "gap_eV": {"r²SCAN+rVV10": 1.92, "HSE06-D3(BJ)": 2.8}, "dipole_e_Å": 0.66, "other_bonds_since_the_reactants": "Ga90–N98 formed"}, {"state": "the path's end", "is": "a minimum", "energy_eV": -2.62, "lengths_Å": {"H99–N93": 1.02, "N97–Ga88": 1.97, "H99–N97": 2.35}, "stiff_vibrations_per_cm": [1434, 1612, 3335, 3390, 3489, 3512], "bonded_neighbours_Å": {"Ga88": "N94 1.87, N84 1.96, N97 1.97, N82 2.00", "N93": "H99 1.02, Ga87 1.88, Ga76 1.97, Ga78 1.99", "N97": "H100 1.01, N98 1.48, Ga88 1.97", "H99": "N93 1.02"}, "bader_charges_e": {"Ga88": 1.67, "N93": -1.5, "N97": -0.86, "H99": 0.41, "sum over the atoms from the gas": -0.1}, "gap_eV": {"r²SCAN+rVV10": 1.73, "HSE06-D3(BJ)": 2.61}, "dipole_e_Å": 0.55, "other_bonds_since_the_reactants": "Ga90–N98 formed"}]}, "structures": {"about": "Positions in Å of the reacting groups and the atoms that hold them, with the vacuum along +z. The slab is periodic in its plane, so two bonded atoms may be printed a cell apart. The minima and saddles are r²SCAN+rVV10's.", "the path's start": "Ga76 2.79 1.52 14.34; Ga78 5.58 3.03 14.20; N82 1.89 3.24 14.28; N84 4.66 4.73 14.11; Ga87 5.34 0.16 14.87; Ga88 2.96 4.68 15.02; Ga90 5.63 6.13 15.02; N93 4.50 1.76 15.16; N94 2.04 6.26 15.16; N97 4.16 4.12 16.75; N98 5.46 4.81 16.75; H99 4.33 3.11 16.51; H100 3.75 4.19 17.68; H101 6.20 4.12 16.49; H102 5.64 5.18 17.68", "the saddle": "Ga76 2.77 1.52 14.32; Ga78 5.61 3.06 14.17; N82 1.88 3.23 14.27; N84 4.65 4.73 14.10; Ga87 5.34 0.16 14.89; Ga88 2.97 4.65 15.07; Ga90 5.62 6.10 15.04; N93 4.50 1.79 15.17; N94 2.04 6.25 15.16; N97 4.10 3.92 16.63; N98 5.33 4.74 16.77; H99 4.35 2.78 16.11; H100 3.70 3.80 17.55; H101 6.14 4.11 16.67; H102 5.33 5.19 17.68", "the path's end": "Ga76 2.73 1.51 14.29; Ga78 5.61 3.10 14.22; N82 1.91 3.25 14.31; N84 4.65 4.74 14.12; Ga87 5.40 0.04 14.85; Ga88 3.00 4.68 15.17; Ga90 5.62 6.11 15.06; N93 4.52 1.69 15.10; N94 2.02 6.28 15.13; N97 4.04 4.24 16.78; N98 5.30 5.02 16.82; H99 4.40 2.04 16.05; H100 3.58 4.41 17.67; H101 6.08 4.35 16.91; H102 5.31 5.64 17.63"}, "run_times": ["search for the step's paths with the learned potential PET-MAD and D3(BJ) (102 atoms): 1,061 s on 16 vCPUs (Intel Xeon).", "first guesses at the step's saddles with the learned potential PET-MAD and D3(BJ) (102 atoms): 203 s on 16 vCPUs (Intel Xeon).", "searches for saddles and their ends with a learned potential, and not DFT, 3 runs (102 atoms): 14 to 143 s each on one shared H100.", "turning groups about their bonds, with no energies: 1 s on 4 vCPUs (Intel Xeon).", "relaxations with a learned potential, and not DFT, 2 runs (102 atoms): 24 to 44 s each on one shared H100.", "checks of the proposed structures with the learned potential PET-MAD and D3(BJ), 2 runs (102 atoms): 18 to 110 s each on 8 vCPUs (Intel Xeon).", "r²SCAN+rVV10 relaxation in our DFT code, with the learned potential PET-MAD choosing the steps, 8 runs (96 to 102 atoms): 31 to 189 s each on 16 vCPUs (AMD EPYC, Intel Xeon).", "r²SCAN+rVV10 single point in our DFT code, with a search for lower electronic states, 11 runs (96 to 102 atoms): 36 to 90 s each on 16 vCPUs (AMD EPYC, Intel Xeon).", "r²SCAN+rVV10 relaxation of a molecule in our DFT code, with the learned potential PET-MAD choosing the steps (6 atoms): 12 s on 8 vCPUs (AMD EPYC).", "r²SCAN+rVV10 single point of a molecule in our DFT code, with a search for lower electronic states (6 atoms): 12 s on 8 vCPUs (AMD EPYC).", "r²SCAN+rVV10 search for saddles and their ends in our DFT code, with the learned potential PET-MAD choosing the steps (102 atoms): 303 s on 16 vCPUs (AMD EPYC).", "search for the lowest product with the learned potential PET-MAD and D3(BJ) (102 atoms): 355 s on 16 vCPUs (AMD EPYC).", "rev-vdW-DF2 single point in our DFT code, with a search for lower electronic states, 2 runs (96 to 102 atoms): 40 to 81 s each on 16 vCPUs (AMD EPYC, Intel Xeon).", "RPBE single point in our DFT code, with a search for lower electronic states, 2 runs (96 to 102 atoms): 20 to 52 s each on 16 vCPUs (AMD EPYC, Intel Xeon).", "HSE06-D3(BJ) single point in our DFT code, with a search for lower electronic states (102 atoms): 16 s on one H100.", "ωB97M-V single point in our DFT code, with a search for lower electronic states (102 atoms): 22 s on one H100.", "rev-vdW-DF2 single point of a molecule in our DFT code, with a search for lower electronic states (6 atoms): 9 s on 8 vCPUs (AMD EPYC).", "RPBE single point of a molecule in our DFT code, with a search for lower electronic states (6 atoms): 5 s on 8 vCPUs (AMD EPYC).", "HSE06-D3(BJ) single point of a molecule in our DFT code, with a search for lower electronic states (6 atoms): 11 s on 8 vCPUs (AMD EPYC).", "ωB97M-V single point of a molecule in our DFT code, with a search for lower electronic states (6 atoms): 32 s on 8 vCPUs (AMD EPYC).", "HSE06-D3(BJ) single point in our DFT code, with a search for lower electronic states (96 atoms): 11 s on one H200.", "ωB97M-V single point in our DFT code, with a search for lower electronic states (96 atoms): 16 s on one H200.", "rev-vdW-DF2 single points on 3 structures in our DFT code, with a search for lower electronic states (102 atoms): 267 s on 16 vCPUs (Intel Xeon).", "RPBE single points on 3 structures in our DFT code, with a search for lower electronic states (102 atoms): 82 s on 16 vCPUs (AMD EPYC).", "HSE06-D3(BJ) single points on 3 structures in our DFT code, with a search for lower electronic states (102 atoms): 38 s on one H100.", "ωB97M-V single points on 3 structures in our DFT code, with a search for lower electronic states (102 atoms): 66 s on one H100.", "r²SCAN+rVV10 force constants by finite differences in our DFT code, 4 runs (96 to 102 atoms): 515 to 1,504 s each on 16 vCPUs (Intel Xeon, Intel Xeon 6975P-C).", "r²SCAN+rVV10 force constants by finite differences in our DFT code (6 atoms): 61 s on 8 vCPUs (AMD EPYC)."]}